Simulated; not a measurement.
{"formula": "CuAl", "space_group": "Pnma", "property": "relaxed structure and formation energy", "method": {"name": "r²SCAN", "program": "dft", "known_error": "On alloys and other crystals with few anions or none in our tests, it missed measured formation enthalpies by 0.05 eV per atom and volumes by 1.5% on average. Its competing phases and elements may have used one too. Put on one zero, their energies agreed within 0.13 meV per atom in nine of ten, but about one magnetic run in fifty ended in another state."}, "notes": ["A learned potential took the relaxation's first steps, and DFT finished it. No distortion of lower symmetry was looked for, except any that an order of spins or orbitals brings, so the crystal may be unstable against one.", "The hull is built from a list of measured and predicted phases of these elements, in the same method. Most of those were relaxed by a learned potential and then loosely by DFT, which in a few left the potential's cell as it was.", "In our tests the cohesive energies of 22 transition metals missed by 0.4 eV per atom on average, and a compound carries its elements' errors in proportion.", "The states at the Fermi level are averaged over about 0.1 eV.", "The formation energy is relative to fcc Cu and fcc Al."], "values": {"formation_energy_eV_per_atom": -0.206, "energy_above_hull_meV_per_atom": 31, "cohesive_energy_eV_per_atom": 3.95, "band_gap_eV": 0.0, "states_at_fermi_level_per_eV_per_atom": 0.21, "unenhanced_sommerfeld_coefficient_mJ_per_K2_per_mol_of_atoms": 0.48, "density_g_per_cm3": 5.65, "volume_Å3_per_atom": 13.3, "magnetic_order": "none", "dimensions_of_bonding": 3, "is_polar": false, "nearest_neighbours_Å": {"Cu–Al": 2.49}, "neighbours": {"Cu": "7 Al at 2.49 to 2.66 Å and 4 Cu (2 at 2.56 and 2 at 2.78 Å)", "Al": "7 Cu at 2.49 to 2.66 Å and 4 Al (2 at 2.83 and 2 at 2.87 Å)"}, "lowest_mixture_of_other_formulas": [{"formula": "Cu11Al9", "space_group": "C2/m", "share_of_atoms": 0.769, "formation_energy_eV_per_atom": -0.23, "structure_is_by_analogy": true}, {"formula": "CuAl2", "space_group": "Fm-3m", "share_of_atoms": 0.231, "formation_energy_eV_per_atom": -0.211, "structure_is_from": "the Materials Project"}], "energy_above_that_mixture_meV_per_atom": 19}, "measured": ["Measured on CuAl (C2/m): band gap 0 eV (metallic, no gap).", "Measured on CuAl (body-centered orthorhombic): band gap 0 eV (metallic, no gap).", "Measured on CuAl (η, C2/m): density 5.31 g/cm³.", "Measured on CuAl (body-centered orthorhombic): density 5.13 g/cm³.", "Measured on AlCu (η2, C2/m): formation enthalpy -39.9 kJ/mol.", "Measured on AlCu (η2, C2/m): formation enthalpy -39.9 kJ/mol, or -0.207 eV/atom.", "Measured on AlCu (C2/m): volume 14.03 Å³/atom (diffraction)."], "structure": {"cell": {"a": 5.146, "b": 4.07, "c": 5.08}, "sites": [["Cu", "4c", 0.0423, 0.25, 0.1472], ["Al", "4c", 0.1464, 0.25, 0.634]], "relaxed_in": "r²SCAN", "before_relaxation": {"source": "a calculated one from the Alexandria database", "space_group": "Pnma", "cell": {"a": 5.258, "b": 4.074, "c": 5.148}, "sites": [["Cu", "4c", 0.0398, 0.25, 0.15], ["Al", "4c", 0.1485, 0.25, 0.6329]]}}, "notes_on_the_results": {"notes": ["The crystal lies 31 meV per atom above another structure of this formula, a measured one (COD 9017528) in space group C2/m. That structure has a formation energy of −0.238 eV per atom and 13.7 Å³ per atom, and is listed with 10 atoms in its primitive cell. On its own mesh of k-points, that structure's gap is zero in r²SCAN.", "No lower state came from starting with parallel spins."]}, "run_times": {"relaxation_and_ground_state": ["The learned potential PET-MAD, first guess at the structure, which DFT may not use (8 atoms): 18 s on 4 vCPUs (AMD EPYC).", "r²SCAN single point, 5 runs (8 atoms): from 6 s (96 k-points, spin-polarised) to 13 s (784 k-points) on 4 vCPUs (AMD EPYC), summing to 45 s.", "r²SCAN relaxation, 2 runs (8 atoms, 6 steps): 6 s (350 k-points) and 11 s (784 k-points) on 16 vCPUs (AMD EPYC).", "r²SCAN single point with band energies (8 atoms, 420 k-points, bands at 354 k-points): 8 s on 16 vCPUs (AMD EPYC).", "Together these used 11 vCPU-minutes."]}}